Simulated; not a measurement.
{"formula": "Y2ZnC", "space_group": "P6_3/mmc", "property": "Bader charges", "method": {"name": "r²SCAN, with Bader's analysis of the density", "program": "our DFT code", "known_error": "In our tests on over 100 crystals, our DFT code's and VASP's mean charges of an element differed by 0.01 e in the median, and by about 0.3 e at most, in perchlorates, where our DFT code's match a calculation with all the electrons."}, "notes": ["A Bader charge is not an oxidation state: in a salt it's usually smaller, and in an alloy it also counts how the atoms share the space.", "Our own script averages the atoms' charges, and gives any maximum of the density on a bond between two like atoms of a non-metal or metalloid to those atoms.", "Electrons between the atoms, as in an electride, count as an atom's unless the density has a maximum there.", "The remaining notes are on the crystal's structure and ground state.", "r²SCAN can give a metal moments that are too large, or that the real one lacks, and can choose the wrong order."], "structure": {"cell": {"a": 3.629, "c": 14.844}, "sites": [["Y", "4f", "1/3", "2/3", 0.5907], ["Zn", "2c", "1/3", "2/3", 0.25], ["C", "2a", 0, 0, 0]], "relaxed_in": "r²SCAN", "starting_structure": "a calculated one from the Open Quantum Materials Database"}, "values": {"mean_charges_e": {"Y": 1.69, "Zn": -1.09, "C": -2.3}, "mean_basin_volumes_Å3": {"Y": 16.2, "Zn": 31.9, "C": 20.3}}, "ground_state": {"method": "r²SCAN", "program": "our DFT code", "energy_above_hull_meV_per_atom": 121, "magnetic_order": "antiferromagnetic"}, "run_times": {"this_property": ["Our DFT code, r²SCAN single point with Bader charges (8 atoms, 784 k-points, spin-polarised): 3.2 min on 4 vCPUs (Intel Xeon)."]}}